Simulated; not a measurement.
{"formula": "Ba3Pt2ScO9", "space_group": "P-3m1", "property": "electric field gradients and quadrupole couplings", "method": {"name": "r²SCAN", "program": "dft", "known_error": "In our tests on 74 crystals, none a known magnet or with a U, 83 quadrupole couplings lay typically 10% from the measured ones, but small ones can be far off, and in four salts with nearly degenerate d orbitals Fe's Mössbauer splittings were mostly 1.6 to 3 times too large."}, "notes": ["The gradients are for atoms at rest. Vzz is the tensor's principal value of largest size. A coupling is the size of eQVzz/h, for the isotope's tabulated quadrupole moment Q (Stone, IAEA, INDC(NDS)-0833, 2021). A site's number counts its element's sites in the structure's order.", "Spin–orbit coupling is left out, which can move the gradients at and beside Pt. In our tests it moved some heavy elements' by next to nothing, and Bi's in Bi₂Se₃ by over half.", "The gradients are those of the magnetic state, whose order, uneven filling of the orbitals or slight distortion can give a site a gradient or an asymmetry that the structure's symmetry forbids. Where it makes a site's atoms differ, the largest is given. An NQR line leaves out the hyperfine field of that order, which would split it.", "The remaining notes are on the crystal's structure and ground state.", "Without a U, r²SCAN can turn an insulating oxide or halide with moments into a metal.", "r²SCAN can give a metal moments that are too large, or that the real one lacks, and can choose the wrong order."], "caution": "Some of these results are doubtful; see the notes after them.", "structure": {"cell": {"a": 5.752, "c": 7.056}, "sites": [["Ba", "1a", 0, 0, 0], ["Ba", "2d", "1/3", "2/3", 0.328], ["Pt", "2d", "1/3", "2/3", 0.8313], ["Sc", "1b", 0, 0, 0.5], ["O", "3e", 0.5, 0, 0], ["O", "6i", 0.1713, 0.8287, 0.6709]], "relaxed_in": "r²SCAN", "starting_structure": "a calculated one from the Alexandria database"}, "values": {"sites": {"Ba1": {"Vzz_1e21_V_per_m2": -0.65, "asymmetry": 0.0, "isotope": "137Ba", "quadrupole_coupling_size_MHz": 3.69, "highest_NQR_line_MHz": 1.85}, "Ba2": {"Vzz_1e21_V_per_m2": -0.14, "asymmetry": 0.0, "isotope": "137Ba", "quadrupole_coupling_size_MHz": 0.771, "highest_NQR_line_MHz": 0.386}, "Pt": {"Vzz_1e21_V_per_m2": null}, "Sc": {"Vzz_1e21_V_per_m2": 0.16, "asymmetry": 0.0, "Vzz_axis": "along c", "isotope": "45Sc", "quadrupole_coupling_size_MHz": 0.832, "highest_NQR_line_MHz": 0.178}, "O1": {"Vzz_1e21_V_per_m2": 17.6, "asymmetry": 0.05, "isotope": "17O", "quadrupole_coupling_size_MHz": 10.9, "highest_NQR_line_MHz": 3.27}, "O2": {"Vzz_1e21_V_per_m2": 14.3, "asymmetry": 0.01, "isotope": "17O", "quadrupole_coupling_size_MHz": 8.86, "highest_NQR_line_MHz": 2.66}}}, "ground_state": {"method": "r²SCAN", "program": "dft", "energy_above_hull_meV_per_atom": 57, "magnetic_order": "ferromagnetic"}, "notes_on_the_results": {"notes": ["In 10²¹ V/m², Vzz comes out as −2.63 (asymmetry 0.00) at Pt. That isn't given as a value, since it's what is left of large parts that cancel, on which our codes have disagreed.", "At Ba1, Ba2, O1 and O2, a coarser mesh of k-points may change the gradient by up to a quarter, or by 0.04 × 10²¹ V/m² where it is small.", "The remaining notes are on the crystal's structure and ground state.", "The Pt ions lie on a symmetry axis and, by a rough count from the net moment, may have their d level partly filled. Uniform strains that split it led to no clearly lower state, but no run started from a Jahn–Teller distortion that alternates from ion to ion. So r²SCAN could have missed a gap that needs such a distortion, or an order of the orbitals or charges.", "The ground state's Fermi level lies about 0.2 eV below a gap of about 0.9 eV, with 1 hole between them for every 15 atoms.", "The moments vanish in a run with spin–orbit coupling, so the magnetic order that is given may exist only without it."]}, "run_times": {"this_property": ["r²SCAN single point with electric field gradients, 2 runs (15 atoms, spin-polarised): 24 s (525 k-points) and 31 s (972 k-points) on 16 vCPUs (AMD EPYC)."]}}